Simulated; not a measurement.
{"formula": "CsLaIn2Cl6", "space_group": "R3", "property": "orbital make-up of the electronic states", "method": {"name": "r²SCAN+rVV10, with Löwdin's projections of the states", "program": "our DFT code", "known_error": "In our tests on 61 crystals, our DFT code and VASP agreed within 0.05 eV on a centre and 1 point on a share nine times in ten, but another choice of orbitals often changes a share by 10 to 60% of itself, and typically moves a centre by 0.1 eV, or by 0.3 for an early metal's d and 0.7 for a metal's p."}, "notes": ["Our DFT code projects the states on free atoms' orbitals, made orthogonal by Löwdin's method, and our own script averages over energy, so counts and shares are approximate.", "A shell's centre is the mean energy of the middle 80% of its filled states, over all its element's atoms, and its marks are the means around their 10% and 90% points. Its count includes its share of the bonds, so a formally empty shell has one too.", "Energies are from the valence-band top, and states are counted down to −12 eV, or −17 for Cs 5p, La 5d, In 5s, In 5p and Cl 3p. A shell may have gaps between its marks, so its centre is a mean and needn't be a level. Weight in a distant band can pull a mark far out, and the centre too.", "The shares of the highest filled and the lowest empty state are means over any states that are degenerate with them. Those within 0.3 eV can differ, since a flatter band nearby can outweigh that state.", "The rest of the states lies in shells that aren't named, such as most elements' outer s, or in no orbital, as between the atoms. Most metals' empty p shells aren't projected on, so their neighbours' counts and shares take in part of that weight.", "The empty d shell of Cs isn't projected on, so the other atoms' shares take in part of that weight.", "The d shell of La is wide enough to take in part of the neighbours' states, so its weight in the filled states can be too high.", "The f shell of La is empty in the free atom, so its count is mixed in from other states, and its weight in the filled states depends much on the projection.", "r²SCAN puts the empty f levels of La too low, so their share of the lowest empty states can be too high.", "These states are calculated without spin–orbit coupling, which would split Cs 5p and In 5p.", "The remaining notes are on the crystal's structure and ground state.", "The gap of a halide in r²SCAN+rVV10 is typically 25 to 35% too narrow, by our tests."], "caution": "The crystal's structure or ground state is in some doubt; see the notes after the results.", "values": {"filled_shells": {"Cs 5p": {"electrons_per_atom": 6.0, "centre_eV": -7.26, "lower_mark_eV": -7.3, "upper_mark_eV": -6.9}, "La 5d": {"electrons_per_atom": 1.5, "centre_eV": null, "lower_mark_eV": null, "upper_mark_eV": -2.0}, "La 4f": {"electrons_per_atom": 0.2, "centre_eV": -2.12, "lower_mark_eV": -3.1, "upper_mark_eV": -0.6}, "In 5s": {"electrons_per_atom": 1.9, "centre_eV": -1.87, "lower_mark_eV": -4.5, "upper_mark_eV": -0.1}, "In 5p": {"electrons_per_atom": 0.8, "centre_eV": null, "lower_mark_eV": null, "upper_mark_eV": -1.1}, "Cl 3p": {"electrons_per_atom": 5.5, "centre_eV": -2.45, "lower_mark_eV": -3.6, "upper_mark_eV": -1.6}}, "shares_within_0.3_eV_of_the_valence_band_top_percent": {"In 5s": 53, "Cl 3p": 37, "In 5p": 5, "La 5d": 2, "La 4f": 1, "the rest": 2}, "shares_within_0.3_eV_of_the_conduction_band_bottom_percent": {"La 4f": 93, "In 5p": 3, "Cl 3p": 1, "La 5d": 1, "the rest": 2}, "shares_of_the_highest_filled_state_percent": {"In 5s": 52, "Cl 3p": 36, "In 5p": 7, "La 5d": 2, "La 4f": 1, "the rest": 2}, "shares_of_the_lowest_empty_state_percent": {"La 4f": 71, "In 5p": 20, "La 5d": 2, "Cl 3p": 1, "the rest": 6}}, "structure": {"cell": {"a": 8.15, "c": 17.803}, "sites": [["Cs", "3a", 0, 0, 0], ["La", "3a", 0, 0, 0.4604], ["In", "3a", 0, 0, 0.2333], ["In", "3a", 0, 0, 0.7529], ["Cl", "9b", -0.0002, 0.5999, 0.1957], ["Cl", "9b", 0.0368, 0.2673, 0.3507]], "relaxed_in": "r²SCAN+rVV10", "starting_structure": "a calculated one from the Alexandria database"}, "ground_state": {"method": "r²SCAN+rVV10", "program": "our DFT code", "energy_above_hull_meV_per_atom": 109, "magnetic_order": "none"}, "notes_on_the_results": {"notes": ["Part of La 5d lies far down, among the s bands, which pull its lower mark down to −14.6 eV, and can pull its centre too, which comes out at −4.45 eV, so neither is given as a value.", "Part of In 5p lies far down, among the s bands, which pull its lower mark down to −14.9 eV, and can pull its centre too, which comes out at −4.72 eV, so neither is given as a value.", "The highest energy at which Cs 5p holds most of the states is −7.17 eV, and the next band begins 2.45 eV above that.", "The remaining notes are on the crystal's structure and ground state.", "The crystal's relaxation moved far from the starting structure."]}, "run_times": {"this_property": ["Our DFT code, r²SCAN+rVV10 single point with density of states (10 atoms, 4×4×4 k-mesh, 9×9×9 k-mesh for the density of states): 58 s on 16 vCPUs (Intel Xeon)."]}}